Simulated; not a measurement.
{"formula": "Lu2FeC4", "space_group": "Ibam", "property": "magnetic ground state among collinear orders", "method": {"name": "r²SCAN", "program": "dft", "known_error": "On metals of V to Ni other than oxides and halides in our tests, it told rightly whether a magnet has a net moment or is an antiferromagnet in 82 of 96, made strong magnets' net moments 14% too large on average, and gave moments to 13 of 22 that have no magnetic order. Its competing phases and elements may have used any of our builds. Put on one zero, their energies agreed within 0.13 meV per atom in nine of ten, but about one magnetic run in fifty ended in another state."}, "notes": ["The moments are spins alone, and a site's is that within a sphere whose radius is about 0.4 of its atom's shortest bond.", "r²SCAN puts the magnetic metals Cr, Fe and Co too low in energy beside many of their compounds, so one that has been made can seem unstable, most of all where that element is among its competing phases.", "Plain r²SCAN's moments in the antiferromagnetic metals that we tested were about right where the measured ones are large, but 1 to 2 μB too high where those are about 2 μB or less. Plain r²SCAN also gives moments, small or large, to many metals that have no magnetic order."], "caution": "Some of these results are doubtful; see the notes after them.", "structure": {"cell": {"a": 7.402, "b": 9.265, "c": 4.906}, "sites": [["Lu", "8j", 0.1532, 0.3549, 0], ["Fe", "4a", 0, 0, 0.25], ["C", "8j", 0.1587, 0.6305, 0], ["C", "8j", 0.168, 0.078, 0]], "relaxed_in": "r²SCAN", "starting_structure": "a calculated one from the Materials Project"}, "values": {"magnetic_order": "antiferromagnetic", "kind_of_order_is_decided_in_this_method": true, "net_moment_μB_per_formula_unit": 0.0, "site_moments_μB": {"Fe": [0.46, -0.46]}, "list_of_orders": [{"order": "the ground state's order (spins opposed in half of the Fe–Fe pairs at 5.93 Å)", "energy_meV_per_magnetic_atom": -2.9}, {"order": "no moments", "energy_meV_per_magnetic_atom": 0}]}, "ground_state": {"method": "r²SCAN", "program": "dft", "energy_above_hull_meV_per_atom": 5}, "notes_on_the_results": {"notes": ["By their coarse meshes of k-points, the list's energies can be several meV off.", "Spins are parallel out to 4.91 Å, and opposed in half of the Fe–Fe pairs at 5.93 Å and in half at 6.42 Å. The spins form alternating (110) layers, 5.8 Å apart. DFT often gives a metal weak moments that the real one lacks, so this one's may not be real.", "This is the lowest state found from 15 collinear starts. The list's distances and energies, per Fe, are from rougher runs with fewer k-points, on the structure relaxed from parallel spins. With the two compared states relaxed and with the full k-points, this state lies 5.6 meV per Fe below the state without moments."]}}